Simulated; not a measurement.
{"formula": "Au2NbGa", "space_group": "P4/mmm", "property": "Bader charges", "method": {"name": "r²SCAN, with Bader's analysis of the density", "program": "our DFT code", "known_error": "In our tests on over 100 crystals, our DFT code's and VASP's mean charges of an element differed by 0.01 e in the median, and by about 0.3 e at most, in perchlorates, where our DFT code's match a calculation with all the electrons."}, "notes": ["A Bader charge is not an oxidation state: in a salt it's usually smaller, and in an alloy it also counts how the atoms share the space.", "Our own script averages the atoms' charges, and gives any maximum of the density on a bond between two like atoms of a non-metal or metalloid to those atoms.", "Electrons between the atoms, as in an electride, count as an atom's unless the density has a maximum there.", "The values leave out spin–orbit coupling."], "values": {"mean_charges_e": {"Au": -0.82, "Nb": 1.14, "Ga": 0.5}, "mean_basin_volumes_Å3": {"Au": 20.2, "Nb": 14.4, "Ga": 13.6}}, "structure": {"cell": {"a": 2.98, "c": 7.699}, "sites": [["Au", "2g", 0, 0, 0.2566], ["Nb", "1c", 0.5, 0.5, 0], ["Ga", "1d", 0.5, 0.5, 0.5]], "relaxed_in": "r²SCAN", "starting_structure": "a calculated one from the Alexandria database"}, "ground_state": {"method": "r²SCAN", "program": "our DFT code", "energy_above_hull_meV_per_atom": 120, "magnetic_order": "none"}, "run_times": {"this_property": ["Our DFT code, r²SCAN single point with Bader charges (4 atoms, 2,904 k-points): 33 s on 4 vCPUs (Intel Xeon)."]}}